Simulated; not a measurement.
{"formula": "EuCoGe3", "space_group": "I4mm", "property": "relaxed structure and formation energy", "method": {"name": "r²SCAN", "program": "dft", "known_error": "On alloys and other crystals with few anions or none in our tests, it missed measured formation enthalpies by 0.05 eV per atom and volumes by 1.5% on average. Its competing phases and elements may have used one too. Put on one zero, their energies agreed within 0.13 meV per atom in nine of ten, but about one magnetic run in fifty ended in another state."}, "notes": ["A learned potential took the relaxation's first steps, and DFT finished it. No distortion of lower symmetry was looked for, except any that an order of spins or orbitals brings, so the crystal may be unstable against one.", "The hull is built from a list of measured and predicted phases of these elements, in the same method. Most of those were relaxed by a learned potential and then loosely by DFT, which in a few left the potential's cell as it was.", "In our tests the cohesive energies of 22 transition metals missed by 0.4 eV per atom on average, and a compound carries its elements' errors in proportion.", "The states at the Fermi level are averaged over about 0.1 eV.", "A label such as Ge1 counts that element's sites, in the structure's order.", "Our list of phases has no other structure of this formula, so none was compared.", "r²SCAN can choose the wrong magnetic order in a metal."], "structure": {"cell": {"a": 4.288, "c": 9.834}, "sites": [["Eu", "2a", 0, 0, 0], ["Co", "2a", 0, 0, 0.339], ["Ge", "2a", 0, 0, 0.5691], ["Ge", "4b", 0, 0.5, 0.2457]], "relaxed_in": "r²SCAN", "before_relaxation": {"source": "a calculated one from the Materials Project", "space_group": "I4mm", "cell": {"a": 4.289, "c": 9.859}, "sites": [["Eu", "2a", 0, 0, 0], ["Co", "2a", 0, 0, 0.3398], ["Ge", "2a", 0, 0, 0.5697], ["Ge", "4b", 0, 0.5, 0.2465]]}}, "values": {"formation_energy_eV_per_atom": -0.447, "energy_above_hull_meV_per_atom": 0, "cohesive_energy_eV_per_atom": 4.16, "band_gap_eV": 0.0, "states_at_fermi_level_per_eV_per_atom": 0.52, "unenhanced_sommerfeld_coefficient_mJ_per_K2_per_mol_of_atoms": 1.22, "density_g_per_cm3": 7.88, "volume_Å3_per_atom": 18.08, "magnetic_order": "antiferromagnetic", "kind_of_order_is_decided_in_this_method": true, "net_moment_μB_per_formula_unit": 0.0, "dimensions_of_bonding": 3, "is_polar": true, "nearest_neighbours_Å": {"Co–Ge": 2.26, "Eu–Ge": 3.11}, "neighbours": {"Eu": "12 Ge (4 at 3.11, 4 at 3.23 and 4 at 3.29 Å) and 5 Co (1 at 3.33 and 4 at 3.42 Å)", "Co": "5 Ge (1 at 2.26 and 4 at 2.33 Å) and 5 Eu (1 at 3.33 and 4 at 3.42 Å)", "Ge1": "1 Co at 2.26 Å, 4 Ge at 2.76 Å and 4 Eu at 3.11 Å", "Ge2": "2 Co at 2.33 Å (134° apart), 6 Ge (2 at 2.76 and 4 at 3.03 Å) and 4 Eu (2 at 3.23 and 2 at 3.29 Å)"}, "lowest_mixture_of_other_formulas": [{"formula": "EuGe2", "space_group": "P-3m1", "share_of_atoms": 0.6, "formation_energy_eV_per_atom": -0.608, "structure_is_from": "the Materials Project"}, {"formula": "CoGe", "space_group": "Pnma", "share_of_atoms": 0.4, "formation_energy_eV_per_atom": -0.104, "structure_is_by_analogy": true}], "energy_above_that_mixture_meV_per_atom": -40}, "measured": ["The measured magnetic order of its Eu atoms is antiferromagnetic, by susceptibility, heat capacity and resistivity, on a single crystal, at low temperature (Bednarchuk and Kaczorowski, Acta Physica Polonica A, 2015).", "The measured Néel temperature of its Eu atoms is 15.4 K, by susceptibility, heat capacity and resistivity, on a single crystal (Bednarchuk and Kaczorowski, Acta Physica Polonica A, 2015).", "The measured bulk modulus is 75.6 GPa, at room temperature, by x-ray diffraction under pressure, on a powder (Dhami et al., arXiv:2303.18134, 2023).", "The measured slope of the bulk modulus with pressure is 5.58, at room temperature, by x-ray diffraction under pressure, on a powder (Dhami et al., arXiv:2303.18134, 2023).", "A real order can be non-collinear, or repeat over a longer distance than any of the few arrangements that are calculated."], "notes_on_the_results": {"notes": ["The formation energy is relative to distorted bcc Eu (antiferromagnetic in r²SCAN), ferromagnetic fcc Co (lower in r²SCAN than its usual form) and diamond Ge.", "The relaxed crystal is itself among the listed phases, one from the Materials Project, and the Materials Project or the COD lists a sample in its space group.", "r²SCAN puts Eu's filled 4f levels too high, which narrows the gap of a compound of divalent Eu or closes it, and its volume can be 5% too small. It also binds trivalent Eu too weakly, by about 0.6 eV for each Eu atom beyond its usual error, in our test against measurement. r²SCAN puts the magnetic metals Cr, Fe and Co too low in energy beside many of their compounds, so one that has been made can seem unstable, most of all where that element is among its competing phases. In our tests, the formation energies of CoSb, Co₂P, Zr₂Co, HfCo₂, FeGe, FeSi and Cr₃Si lay about 0.1 to 0.2 eV per atom above measured ones, but those of Pt's alloys with Cr or Fe (CrPt₃, FePt, FePt₃ and Fe₃Pt) lay about as far below."]}, "run_times": {"relaxation_and_ground_state": ["r²SCAN single point, 6 runs (spin-polarised): from 12 s (5 atoms, 128 k-points) to 39 s (10 atoms, 256 k-points, light settings) on 4 vCPUs (AMD EPYC), summing to 2.4 min.", "r²SCAN single point, 2 runs (10 atoms, spin-polarised): 20 s (256 k-points, light settings) and 25 s (512 k-points) on 16 vCPUs (AMD EPYC).", "r²SCAN relaxation (5 atoms, 400 k-points, spin-polarised, 5 steps): 31 s on 4 vCPUs (AMD EPYC).", "r²SCAN single point with band energies (10 atoms, 512 k-points, bands at 314 k-points, spin-polarised): 68 s on 16 vCPUs (AMD EPYC).", "Together these used 42 vCPU-minutes."]}}